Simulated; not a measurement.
{"formula": "SnV6O12", "space_group": "R-3", "property": "relaxed structure and formation energy", "method": {"name": "r²SCAN+U (U = 1 eV on V)", "program": "dft", "known_error": "On oxides and halides with a U in our tests, it missed measured formation enthalpies by 0.03 eV per atom and volumes by 1% on average. Its competing phases and elements may have used one too. Put on one zero, their energies agreed within 0.13 meV per atom in nine of ten, but about one magnetic run in fifty ended in another state."}, "notes": ["A learned potential took the relaxation's first steps, and DFT finished it. No distortion of lower symmetry was looked for, except any that an order of spins or orbitals brings, so the crystal may be unstable against one.", "The values with spin–orbit coupling rest on a further run, with no atom moved and the spins started along c. All the others leave it out.", "The hull is built from a list of measured and predicted phases of these elements, in the same method. Most of those were relaxed by a learned potential and then loosely by DFT, which in a few left the potential's cell as it was.", "The energies of the metals with a U, and of O₂, F₂ and Cl₂, each have a shift that is fitted to measured formation enthalpies.", "A label such as O1 counts that element's sites, in the structure's order.", "The formation energy is relative to grey Sn, V's fitted energy and O₂'s fitted energy.", "Our list of phases has no other structure of this formula, so none was compared.", "r²SCAN+U can choose the wrong magnetic order, or give one to a crystal that really has none."], "caution": "Some of these results are doubtful; see the notes after them.", "values": {"formation_energy_eV_per_atom": -2.371, "energy_above_hull_meV_per_atom": 61, "band_gap_eV": 0.0, "states_at_fermi_level_per_eV_per_atom": 0.25, "unenhanced_sommerfeld_coefficient_mJ_per_K2_per_mol_of_atoms": 0.59, "density_g_per_cm3": 5.36, "volume_Å3_per_atom": 10.05, "magnetic_order": "ferromagnetic", "kind_of_order_is_decided_in_this_method": false, "net_moment_μB_per_formula_unit": 10.0, "formation_energy_with_spin_orbit_eV_per_atom": -2.37, "band_gap_with_spin_orbit_eV": 0.0, "states_at_fermi_level_with_spin_orbit_per_eV_per_atom": 0.25, "dimensions_of_bonding": 3, "is_polar": false, "nearest_neighbours_Å": {"V–O": 1.96, "Sn–O": 2.03}, "neighbours": {"Sn": "6 O at 2.03 Å [SnO₆ octahedron, angles 82 to 98°]", "V": "7 O (6 at 1.96 to 2.14 and 1 at 2.54 Å)", "O1": "3 V (1 at 1.97, 1 at 1.98 and 1 at 2.54 Å) and 1 Sn at 2.03 Å", "O2": "4 V at 1.96 to 2.14 Å"}, "shortest_distances_of_other_pairs_Å": {"V–V": 3.16, "Sn–V": 3.34}, "lowest_mixture_of_other_formulas": [{"formula": "V3O5", "space_group": "P-1", "share_of_atoms": 0.842, "formation_energy_eV_per_atom": -2.519, "structure_is_from": "the Materials Project"}, {"formula": "SnO2", "space_group": "P4_2/mnm", "share_of_atoms": 0.158, "formation_energy_eV_per_atom": -1.968, "structure_is_from": "the Materials Project"}], "energy_above_that_mixture_meV_per_atom": 61, "lower_form_from_the_search_of_magnetic_orders": {"space_group": "R-3", "cell": {"a": 9.06, "c": 16.266}, "sites": [["Sn", "6c", 0, 0, 0.2549], ["V", "18f", 0.0032, 0.2348, 0.4326], ["V", "18f", 0.0571, 0.261, 0.9258], ["O", "18f", 0.0044, 0.2085, 0.5531], ["O", "18f", 0.0069, 0.1934, 0.321], ["O", "18f", 0.0314, 0.216, 0.8021], ["O", "18f", 0.0448, 0.2092, 0.0604]]}}, "structure": {"cell": {"a": 8.962, "c": 8.237}, "sites": [["Sn", "3a", 0, 0, 0], ["V", "18f", 0.0355, 0.7863, 0.6434], ["O", "18f", 0.0208, 0.8136, 0.8786], ["O", "18f", 0.0293, 0.8186, 0.3866]], "relaxed_in": "r²SCAN+U (U = 1 eV on V)", "before_relaxation": {"source": "a calculated one from the Alexandria database", "space_group": "R-3", "cell": {"a": 9.118, "c": 8.371}, "sites": [["Sn", "3a", 0, 0, 0], ["V", "18f", 0.0355, 0.7858, 0.6433], ["O", "18f", 0.022, 0.8151, 0.879], ["O", "18f", 0.0287, 0.8168, 0.3875]]}}, "notes_on_the_results": {"notes": ["The states at the Fermi level are averaged over about 0.1 eV. Its bands overlap so little that this average may be what gives it most of them, so they and the Sommerfeld coefficient are only rough.", "Through its 6 O, Sn shares edges with 6 V, and corners with 6 V. Through its 7 O, V shares edges with 1 Sn and 8 V, and corners with 1 Sn and 2 V.", "The search of magnetic orders also led to another form, with space group R-3 and 10.14 Å³ per atom, which is 5 meV per atom lower. That form is ferromagnetic, with moments of up to 1.51 μB within atomic spheres.", "Neighbours in that form: Sn has 6 O (3 at 2.03 and 3 at 2.05 Å) [SnO₆ octahedron, angles 78 to 101°]. V1 has 6 O at 1.86 to 2.03 Å. V2 has 7 O at 1.98 to 2.25 Å. O1 and O4 have 4 V at 1.96 to 2.23 Å. O2 has 2 V at 1.86 and 2.01 Å and 1 Sn at 2.03 Å. O3 has 3 V (1 at 2.03, 1 at 2.04 and 1 at 2.25 Å) and 1 Sn at 2.05 Å. The shortest V–V distance is 3.04 Å and Sn–V 3.25 Å.", "The other values and the later notes are of the crystal, and not of that form.", "The magnetic order is undecided, since the lowest states are too close to rank with confidence.", "Occupations of the d shells' natural orbitals, out of 1 for each spin, with U = 1 eV on V: V, majority 0.97, 0.77, 0.27, 0.26, 0.20 and minority 0.23, 0.21, 0.15, 0.09, 0.07.", "The electrons with a U may settle in several states, and this is the lowest that a search found in this cell.", "It has no gap, as the valence and conduction bands overlap, by at least 0.17 eV.", "With spin–orbit coupling it has no gap, as the valence and conduction bands, of both spins together, overlap by at least 0.16 eV. Without it there is none, as they overlap by at least 0.17 eV. The two overlaps come from different k-points, so a change in them needn't all be the coupling's.", "The crystal comes out as a metal with its U, which suits insulators: a U favours moments, and an order of charges or orbitals that would open a gap can be missed."]}, "run_times": {"relaxation_and_ground_state": ["The learned potential PET-OMat, first guess at the structure, which DFT may not use (19 atoms): 8 s on 4 vCPUs (Intel Xeon).", "r²SCAN+U single point, 5 runs (19 atoms): from 8 s (54 k-points, spin-polarised, light settings) to 14 s (160 k-points, light settings) on 4 vCPUs, summing to 56 s.", "r²SCAN+U single point, 16 runs (spin-polarised): from 8 s (19 atoms, 160 k-points, light settings) to 3.0 min (76 atoms, 196 k-points) on 16 vCPUs, summing to 9.0 min.", "r²SCAN+U single point, 2 runs (spin-polarised): 4 s (19 atoms, 800 k-points) and 6 s (76 atoms, 200 k-points) on one H100 GPU.", "r²SCAN+U search for the lowest filling of the orbitals, 2 runs (19 atoms, 3×3×3 k-mesh, spin-polarised, light settings): 16 to 28 s each on 4 vCPUs (Intel Xeon).", "r²SCAN+U search for the lowest filling of the orbitals (76 atoms, 4 k-points, spin-polarised, light settings): 7.3 min on 16 vCPUs (AMD EPYC).", "r²SCAN+U relaxation, 2 runs (spin-polarised): 36 s (38 atoms, 50 k-points, 6 steps) and 2.7 min (19 atoms, 176 k-points, 7 steps) on 4 vCPUs.", "r²SCAN+U relaxation, 2 runs (76 atoms, spin-polarised): 3.2 min (4×4×4 k-mesh, 8 steps) and 8.0 min (81 k-points, 13 steps) on 16 vCPUs.", "r²SCAN+U single point with band energies, 2 runs (19 atoms, 800 k-points, spin-polarised): 19 s (bands at 10 k-points) and 36 s (bands at 250 k-points) on 16 vCPUs (AMD EPYC).", "r²SCAN+U single point with band energies (19 atoms, 800 k-points, bands at 26 k-points, spin-polarised): 4 s on one H100 GPU.", "r²SCAN+U single point with density of states (19 atoms, 100 k-points, 800-point k-mesh for the density of states, spin-polarised): 15 s on 16 vCPUs (Intel Xeon).", "r²SCAN+U+SOC single point with density of states (19 atoms, 100 k-points, 800-point k-mesh for the density of states): 4.3 min on 16 vCPUs (Intel Xeon).", "r²SCAN+U+SOC single point with band energies (19 atoms, 100 k-points, bands at 16 k-points): 83 s on 16 vCPUs (AMD EPYC).", "Together these used 9.5 vCPU-hours and 14 s of an H100."]}}